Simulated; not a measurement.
{"formula": "Mn2Co3Ga", "space_group": "P-3m1", "property": "magnetic moments under pressure", "method": {"name": "r²SCAN, from cells of slightly less and more volume with the shape and atoms relaxed, at 0 K", "program": "dft", "known_error": "In our tests of r²SCAN on three strongly magnetic metals, the net moment's fall with pressure was within 12% of the measured one in two of them, but three times too small in YFe₂, and in 29 crystals whose d ln m/d ln V was 1 or more, another meta-GGA found no magnetic order in half, and typically differed by a factor of two in the rest."}, "notes": ["r²SCAN can give V, Cr or Mn moments that are too large, or that the real metal lacks, and may then make it far too soft. In one test, on ten metals in which a third or more of the atoms were of those elements and had at least 1 μB, three bulk moduli were 24 to 43% below the measured ones, and the rest within 18%.", "The remaining notes are on the crystal's structure and ground state.", "r²SCAN puts the magnetic metals Cr, Fe and Co too low in energy beside many of their compounds, so one that has been made can seem unstable, most of all where that element is among its competing phases.", "r²SCAN can give a metal moments that are too large, or that the real one lacks, and can choose the wrong order.", "r²SCAN's large moments on Mn made several metals' volumes over 5% too large in our tests."], "caution": "The crystal's structure or ground state is in some doubt; see the notes after the results.", "values": {"log_moment_slope_with_log_volume": 0.85, "hydrostatic_bulk_modulus_GPa": 176}, "structure": {"cell": {"a": 4.033, "c": 9.898}, "sites": [["Mn", "1a", 0, 0, 0], ["Mn", "1b", 0, 0, 0.5], ["Mn", "2d", "1/3", "2/3", 0.1649], ["Co", "2c", 0, 0, 0.2504], ["Co", "2d", "1/3", "2/3", 0.416], ["Co", "2d", "1/3", "2/3", 0.9175], ["Ga", "2d", "1/3", "2/3", 0.6675]], "relaxed_in": "r²SCAN", "starting_structure": "a guess, made by putting other elements into another crystal's structure, and relaxing or resizing it with learned potentials"}, "ground_state": {"method": "r²SCAN", "program": "dft", "energy_above_hull_meV_per_atom": 25, "magnetic_order": "antiferromagnetic", "kind_of_order_is_decided_in_this_method": false}, "notes_on_the_results": {"notes": ["With 2% less and more volume (steps of 0.02 in ln V), and the shape and atoms relaxed, in the same magnetic order, the pressure changes by +3.73 and −3.31 GPa, which is a bulk modulus of 176 GPa. Each 1% of volume changes a by 0.33% and c by 0.34%.", "The integral of the spin density's size, which is 1.75 μB per atom, changes by −1.61% when squeezed and by +1.79% when stretched, so d ln m/d ln V is 0.85.", "The remaining notes are on the crystal's structure and ground state.", "The magnetic order is undecided, since the lowest states are too close to rank with confidence.", "In its magnetic order, a distortion shifts atoms by up to 0.06 Å, which is averaged out in the structure that is given."]}, "run_times": {"this_property": ["r²SCAN relaxation in a fixed cell, 5 runs (24 atoms, 288 k-points, spin-polarised): from 48 s (2 steps) to 85 s (4 steps) on 16 vCPUs (AMD EPYC), summing to 5.8 min."]}}